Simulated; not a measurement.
{"formula": "RuSbTe", "space_group": "P2_1/c", "property": "point defect", "of": {"defect": "As on Te's site"}, "method": {"name": "HSE06 supercell at one k-point, with the atoms held where r²SCAN left them after a search in PBEsol, and corrected for its size", "program": "VASP 6.6.1, with our DFT code for the band gap and the permittivities, and pydefect 0.10.1 for the correction", "known_error": "Only two deep acceptors' levels were checked, which were 0.06 and 0.13 eV deeper than measured."}, "notes": ["Charges from +1 to −1 were calculated, in a supercell of 48 atoms whose images lie 9.8 Å apart. There, at one mean-value k-point, away from Γ, VASP relaxed eight defect structures with PBEsol, and then, with r²SCAN, the best at each charge that the defect held. A relaxation stops, often at its first step in the second functional, once it is predicted to gain under 4 meV more in the first or 8 meV in the second, and that gain is counted. One that runs out of steps may have up to 50 meV left. The size correction (after Kumagai and Oba) uses a static permittivity of 30 to 31 by axis.", "This method can miss carriers that trap themselves on low-spin Co in its oxides, so it may miss one on Ru here, and a shallow level may in truth be deep.", "Only the nearest neighbours are listed, so longer bonds may be left out.", "A shallow level's depth isn't the hybrid's own, since the model takes its mass and permittivity from the study in r²SCAN."], "caution": "Some of these results are doubtful; see the notes after them.", "values": {"host_band_gap_eV": 1.07, "stable_charges": [0, -1], "transition_levels": [{"charges": "0/-1", "above_valence_band_eV": 0.01, "below_conduction_band_eV": 1.06, "kind": "shallow acceptor"}]}, "structure": {"cell": {"a": 6.648, "b": 6.565, "c": 6.712, "beta": 113.97}, "sites": [["Ru", "4e", 0.2233, 0.0003, 0.2062], ["Sb", "4e", 0.3591, 0.1396, 0.618], ["Te", "4e", 0.1538, 0.635, 0.3201]], "relaxed_in": "r²SCAN", "starting_structure": "a calculated one from the Materials Project"}, "ground_state": {"method": "r²SCAN", "program": "our DFT code", "energy_above_hull_meV_per_atom": 18, "magnetic_order": "none"}, "notes_on_the_results": {"notes": ["VASP then ran HSE06 on two of the defect's structures and on the perfect cell, with the atoms held. Those are the states that were stable in r²SCAN or might become so, and the hybrid hasn't tested any other charge. The valence-band top is the perfect cell's highest level, moved by r²SCAN's step from its k-point to the true top, and the gap of 1.1 eV is HSE06's by our DFT code. These values leave out spin–orbit coupling, which hardly changes the ground state's gap.", "As the Fermi level rises through the gap, the defect's charge goes from 0 to −1. (0/−1) is shallow: no deeper state of its hole was found, and a hydrogen-like model with a calculated band mass of 0.72 free-electron masses binds it by roughly 0.011 eV. No positive state was found to be stable in the gap.", "Counting from the valence-band top, the study from r²SCAN's energies, in the same gap, has (0/−1) shallow, about 0.011 eV from the valence-band top by a hydrogen-like model.", "At a charge of −1, it has 3 Ru at 2.51 to 2.54 Å and 1 Sb at 2.79 Å, where Te had 3 Ru at 2.60 Å and 1 Sb at 2.91 Å.", "In HSE06 some of the charge is in a band at a charge of 0, so that state is left out.", "These further numbers aren't settled. A state at a charge of 0 isn't counted, since some of the charge is in a band. If it is counted, then by HSE06's own states, at 0 and −1, (0/−1) lies 0.04 eV above the valence-band top. The energy of so spread a hole depends on the cell. At its one k-point, the perfect crystal's highest filled level lies 0.21 eV below the valence-band top, and the hole gains up to 0.12 eV by exchange with itself.", "The remaining notes are on the crystal's structure and ground state.", "The crystal lies 18 meV per atom above another structure of this formula, one from our own calculations in space group P2_1/c too but with its atoms arranged differently.", "Without spin–orbit coupling, a narrow gap in r²SCAN of a compound of Sb, Te, Hg or Tl can be too wide as well as too narrow."]}, "run_times": {"this_property": ["Our DFT code, r²SCAN single point (12 atoms, 32 k-points): 10 s on 4 vCPUs (AMD EPYC).", "Our DFT code, HSE06 single point with band energies (12 atoms, 64 k-points, bands at 4 k-points): 3.8 min on 16 vCPUs (AMD EPYC).", "Our DFT code, HSE06 single point (12 atoms, 64 k-points): 2.6 min on 16 vCPUs (AMD EPYC).", "Our DFT code, r²SCAN single point with band energies (12 atoms, 72 k-points, bands at 4 k-points): 14 s on 4 vCPUs (AMD EPYC).", "Our DFT code, r²SCAN DFPT Γ-point phonons, permittivity and Born charges with their ground state (12 atoms, 96 k-points, further k-points of its own for the field's response): 2.8 min on 16 vCPUs (AMD EPYC).", "pydefect, finite-size charge corrections, 8 runs: 2 to 3 s each on 4 vCPUs, summing to 18 s.", "Its runs, timed or not, include those on the perfect crystal, and the semilocal search for the defect's structures."]}}